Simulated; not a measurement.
{"formula": "TlVTeO6", "space_group": "P312", "property": "band gap under pressure", "method": {"name": "r²SCAN, from cells of slightly less and more volume with the shape and atoms relaxed, at 0 K", "program": "dft", "known_error": "In our tests of r²SCAN on nine mostly stiff crystals without moments, the gap's dE/d ln V was on average 1.0 eV from the measured one and its dE/dP 7 meV per GPa, though a soft crystal's error per GPa can be many times that."}, "notes": ["The slopes leave out spin–orbit coupling, which can change them."], "caution": "The crystal's structure or ground state is in some doubt; see the notes after the results.", "values": {"gap_slope_with_pressure_meV_per_GPa": -187, "gap_slope_with_log_volume_eV": 7.65, "least_direct_gap_slope_with_log_volume_eV": 7.65, "hydrostatic_bulk_modulus_GPa": 41.0}, "structure": {"cell": {"a": 5.122, "c": 6.125}, "sites": [["Tl", "1a", 0, 0, 0], ["V", "1d", "1/3", "2/3", 0.5], ["Te", "1f", "2/3", "1/3", 0.5], ["O", "6l", 0.0072, 0.3977, 0.6759]], "relaxed_in": "r²SCAN", "starting_structure": "a calculated one from the Alexandria database"}, "ground_state": {"method": "r²SCAN", "program": "dft", "energy_above_hull_meV_per_atom": 72, "band_gap_eV": 0.49, "band_gap_with_spin_orbit_eV": 0.49, "magnetic_order": "none"}, "notes_on_the_results": {"notes": ["With 2% less and more volume (steps of 0.02 in ln V), and the shape and atoms relaxed, the pressure changes by +0.84 and −0.80 GPa, which is a bulk modulus of 41.0 GPa. Each 1% of volume changes a by 0.08% and c by 0.85%.", "The r²SCAN gap changes by −153 meV when squeezed and by +153 meV when stretched, so dE/d ln V is 7.65 eV and dE/dP is −186.8 meV per GPa.", "The gap stays direct, so the least direct gap has nearly the same slope.", "The remaining notes are on the crystal's structure and ground state.", "The crystal lies 72 meV per atom above another structure of this formula, one built by analogy with a form of CsVTeO₆, in space group Ima2.", "In r²SCAN, a gap as narrow as this crystal's is often half the real one, or less."]}, "run_times": {"this_property": ["r²SCAN relaxation in a fixed cell, 7 runs (9 atoms, 294 k-points): from 8 s (2 steps) to 18 s (4 steps) on 16 vCPUs (Intel Xeon), summing to 88 s.", "r²SCAN single point with band energies, 3 runs (9 atoms, 180 k-points, bands at 38 k-points): 13 s each on 4 vCPUs (Intel Xeon), summing to 39 s.", "Together these used 26 vCPU-minutes."]}}